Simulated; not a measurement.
{"defect": "Ga in place of Al", "place": "1.7 Å into the amorphous Al₂O₃ from interface 1, amorphous In₃GaZn₂O₈ under amorphous Al₂O₃", "stack": "amorphous Al₂O₃ on amorphous In₃GaZn₂O₈", "series": ["Ga on the Al site of amorphous Al₂O₃ in a stack of amorphous Al₂O₃ on amorphous In₃GaZn₂O₈, by its depth at interface 1, amorphous In₃GaZn₂O₈ under amorphous Al₂O₃"], "model": "The clean cell has 270 atoms and is 11.0 × 11.0 Å in the plane. It repeats 15 Å of amorphous In₃GaZn₂O₈ and 12 Å of amorphous Al₂O₃, with no vacuum. The periodic stack has 15 Å of amorphous In₃GaZn₂O₈ and 12 Å of amorphous Al₂O₃, with two abrupt interfaces and no hydrogen. Both glasses were melted and quenched together, with walls to keep their cations from mixing, on the learned potential NEP89, and then annealed on the learned potential PET-MAD, while a restraint kept the layers from polarising along the normal. This one was chosen from 8 that r²SCAN relaxed, by their energies, gaps, built-in fields and odd coordinations. It was quenched as InGaZnO₄, and In then replaced half of the Ga, evenly in depth and on the sites with more neighbours. r²SCAN aged it by keeping whichever of 882 local disturbances lowered it, and relaxed its atoms and its period at a fixed area. The glass rearranged on that replacement, with atoms moving by up to 2.1 Å, so a site may have other neighbours than in the InGaZnO₄ stack. It is one model of many possible local structures.", "method": "Plane-wave PAW DFT in our DFT code, with waves that fade out about a cutoff of 510 eV and end at 561, the one k-point (¼, ¼, ¼) and 0.01 eV of Gaussian smearing. The meta-GGA r²SCAN and the screened hybrid HSE06 each relaxed all the atoms, at a fixed lattice. The learned potential PET-MAD, which knows no charge, relaxed 48 starts near this site and proposed 16 forms. Rough neutral single points, and then the relaxed states' orbitals, suggested which charges could be stable with the Fermi level between about -0.2 and 3.9 eV on HSE06's scale below. No charge past ±4 was tried, nor past ±2 in a cell that differs from the clean one only by an O atom or an added H. r²SCAN relaxed the likeliest forms, and some that were built by rule, with the charge 0 or −1. In each charge that it held, it also relaxed any new form among the lowest two that another learned potential found from those forms and 32 or more distortions. That search had two rounds, whose starts and forms are counted together, repeats included. The second had more and other distortions, and handed up to twice as many forms to r²SCAN. HSE06 relaxed the lowest of them and further starts, with the charge 0 or −1. Each charge's lowest state was then solved again, in every functional, with a free spin and a search for lower electronic states. A charge counts only if it stays at the defect. Its periodic images are removed by this study's own solution of Komsa and Pasquarello's model, with a Gaussian charge and a fitted dipole between layers of calculated permittivity, lined up at the far atoms. As a check, HSE06 relaxed each state again in a cell of twice the area, without that search. A layer's band edges are calculated apart, in the same functional on a k-mesh, and lined up by the potential at its inner atoms. They are the bulk material's, and lack a thin layer's confinement, though a monolayer's are those of the lone sheet. A crystal's have r²SCAN's shift from spin–orbit coupling, which nothing else has, and a glass's lie in the tails of its bands. No energy has vibrations or temperature.", "known_errors": "Against 10 measured levels of dangling bonds at Si and SiC under SiO₂, HSE06 was 0.58 eV off on average (28% of the gap). That failed our check, as it did no better between like cases than predicting no change. On Si its +1/0 levels were on average 0.31 eV too low (28%), and its 0/−1 levels 0.13 eV too high (12%). On SiC those of a C adatom over a second-layer C, which may not be the measured centre, were 2.01 eV too high (62%). Against 46 measured levels of main-group defects in bulk crystals, placed in the middle of such stacks' channels, HSE06 gave a value for 43, and was 0.13 eV off on average (7% of the gap). That missed our marks, but beat predicting no change between like cases. Against 24 measured levels of transition metals placed likewise, HSE06 was 0.18 eV off on average (13% of the gap). That passed our check. Against 9 measured levels in insulators, which are less surely assigned, HSE06 gave a value for 7, and was 0.54 eV off on average (8% of the insulator's calculated gap), mostly too low. That missed our marks, but beat predicting no change between like cases. Against 36 measured valence offsets at insulators, HSE06 was 0.73 eV off on average (36% of their size), mostly too low. That missed our marks, but beat predicting no change between like cases. HSE06's isotropic hyperfine couplings were a median of 22% from 9 measured ones. That missed our marks, but beat predicting no change between like cases. A 4×4 k-mesh moved r²SCAN's formation energies of seven defects by up to 0.03 eV (about 1%) in a stack on Si that is 12 Å wide, and a Si vacancy's by 0.18 eV (about 5%) in one of 11 Å. The search for forms had one round unless the method says two, and it can miss a lower one, above all in a glass. After one round, a harder search put some charge over 0.1 eV lower in r²SCAN in 18 of 70 random defects, by 0.55 eV on average (19% of those formation energies) and up to 1.3. After two, a third round did so in 8 of 50 others, by 0.47 eV on average (23% of those formation energies) and up to 1.0. A state with fewer than two unpaired electrons had our DFT code's light search for lower electronic states, and its standard one lowered none of 180 such states. In 139 defects, VASP's r²SCAN levels on the same structures differed by 0.02 eV on average (0.8% of the first layer's HSE06 gap).", "notes": ["None of the other charges that were tried gave HSE06 a deep level in that range. This cell can't show a shallow level.", "The defect may have further levels in its own layer's wider gap, since a charge whose orbital lies in the bands of amorphous In₃GaZn₂O₈ can't be kept on it here.", "In HSE06 the valence band of amorphous Al₂O₃ reaches into the gap of amorphous In₃GaZn₂O₈, to 0.09 eV, so a level or a Fermi level under that lies in that band."], "conventions": "Edges, levels and orbitals count from each functional's own valence edge of amorphous In₃GaZn₂O₈, where that layer comes nearest to the defect. A formation energy has the Fermi level there, and exchanges atoms with α-Ga and fcc Al. A solid element has its r²SCAN structure, a dense k-mesh, and no spin unless it's Cr, Mn, Fe, Co or Ni. A hybrid's energy for a metal is a doubtful zero, as the program often warned there of an unstable state, and its search lowered Co and Ni by 0.1 to 0.3 eV an atom. Atoms keep their numbers in the clean stack. The near atoms' places count from the defect's centre, with z across the layers. Each is at its periodic image nearest that, so a bond may cross the cell's edge. An IAO charge is an atom's charge in our DFT code's intrinsic atomic orbitals.", "the_site_in_the_clean_stack_in_HSE06": {"atoms": [{"atom": "Al178", "bonds_angstrom": ["O 1.739", "O 1.764", "O 1.784", "O 1.793"], "bond_angles_degrees": [99.2, 102.4, 108.5, 111.4, 112.4, 121.2], "iao_charge": 1.33}]}, "band_edges_eV": {"HSE06": {"amorphous In₃GaZn₂O₈": {"valence": 0.0, "conduction": 2.26}, "amorphous Al₂O₃": {"valence": 0.09, "conduction": 5.53}}, "HISS": {"amorphous In₃GaZn₂O₈": {"valence": 0.0, "conduction": 3.19}, "amorphous Al₂O₃": {"valence": 0.0, "conduction": 6.51}}, "TASK": {"amorphous In₃GaZn₂O₈": {"valence": 0.0, "conduction": 2.07}, "amorphous Al₂O₃": {"valence": -0.03, "conduction": 6.09}}, "r²SCAN": {"amorphous In₃GaZn₂O₈": {"valence": 0.0, "conduction": 1.18}, "amorphous Al₂O₃": {"valence": 0.07, "conduction": 4.45}}}, "lowest held charges as the Fermi level rises through the gap of amorphous In₃GaZn₂O₈": {"HSE06": ["0"], "HISS": ["0"], "TASK": ["0"], "r²SCAN": ["0"]}, "charge_states": [{"charge": "0", "formation_energy_eV": {"HSE06": 2.92, "HISS": 3.06, "r²SCAN": 2.99}, "in_HSE06": {"net_spin_moment_mu_B": 0, "atoms": [{"atom": "Ga271", "bonds_angstrom": {"O264": 1.814, "O262": 1.825, "O101": 1.863, "O122": 1.865}, "bond_angles_degrees": [98.0, 100.4, 107.2, 113.1, 113.1, 122.6], "iao_charge": 1.15}], "new_bonds_angstrom": {"O101–Ga271": 1.86, "O122–Ga271": 1.86, "O262–Ga271": 1.83, "O264–Ga271": 1.81}, "largest_move_of_a_host_atom_angstrom": {"within 5 Å": 0.1, "beyond": 0.03}, "included_correction_for_periodic_images_eV": 0.0, "near_atoms_angstrom": {"Ga271": [0.0, 0.0, 0.0], "O264": [0.25, -0.62, -1.69], "O262": [-0.66, -1.26, 1.14], "O101": [-0.94, 1.55, -0.43], "O122": [1.77, 0.33, 0.5], "O199": [0.33, 0.55, 2.85], "Ga11": [-0.25, 2.0, -2.13], "Al183": [1.79, 1.17, 2.05], "Al157": [0.4, -2.81, 1.2], "O115": [1.93, -2.59, 0.31], "In14": [0.97, -2.58, -1.72], "Al164": [-1.61, 2.82, 0.65], "In25": [3.01, 1.02, -1.11], "O106": [1.56, 2.35, -1.84], "Al147": [-2.09, -1.68, 2.05], "O260": [-0.53, -3.39, -0.35], "O137": [-1.93, 1.96, 2.14]}}, "change of HSE06's formation energy in a cell of twice the area, eV": 0.0, "higher_forms_without_the_electronic_search": {"HSE06": [{"eV_higher": 0.24, "net_spin_moment_mu_B": 0, "new_bonds_angstrom": {"O101–Ga271": 1.86, "O122–Al146": 1.9, "O134–Al171": 2.13, "O259–Ga271": 1.93, "O262–Ga271": 1.82, "O264–Ga271": 1.81}}], "r²SCAN": [{"eV_higher": 0.17, "net_spin_moment_mu_B": 0, "new_bonds_angstrom": {"O101–Ga271": 1.86, "O115–Al182": 2.28, "O122–Al146": 1.92, "O134–Al171": 2.12, "O259–Ga271": 1.93, "O262–Ga271": 1.83, "O264–Ga271": 1.81}, "broken_bonds_angstrom": {"O98–Al154": 2.37}}, {"eV_higher": 0.48, "net_spin_moment_mu_B": 0, "new_bonds_angstrom": {"Ga11–O264": 2.13, "In25–O264": 2.13, "Zn44–O104": 2.22, "O101–Ga271": 1.85, "O122–Ga271": 1.88, "O134–Al171": 1.96, "Al183–O229": 1.78, "O199–Ga271": 1.86, "O262–Ga271": 1.82}, "broken_bonds_angstrom": {"In25–O229": 3.28, "O134–Al179": 2.75, "Al183–O199": 3.16}}]}}], "to_add_to_HSE06's_formation_energies_eV": {"with Al from amorphous Al₂O₃ that is in equilibrium with the element O": -7.49}, "charges_tried_and_not_held": {"HSE06": {"−1": "an electron lay in the stack's own empty states, wholly or in part"}, "r²SCAN": {"−1": "an electron lay in the stack's own empty states, wholly or in part"}}, "agreement_of_the_functionals": {"formation_energies_of_one_sign": "1 of 1"}, "run_times": ["r²SCAN relaxation in our DFT code (270 atoms): 64 s on 16 vCPUs (AMD EPYC).", "search of the defect's forms with the learned potential PET-MAD, 2 runs (270 atoms): 253 to 363 s each on 16 vCPUs (AMD EPYC).", "r²SCAN single point with a search for lower states in our DFT code (270 atoms): 129 s on 16 vCPUs (AMD EPYC).", "r²SCAN rough single points on the proposed forms in our DFT code, 4 runs (270 atoms): 111 to 183 s each on 16 vCPUs (AMD EPYC, AMD EPYC 9755, Intel Xeon, Intel Xeon 6975P-C).", "r²SCAN relaxation in our DFT code, 7 runs (270 atoms): 14 to 22 s each on one H100.", "relaxations with a learned potential, and not DFT, 2 runs (270 atoms): 8 to 14 s each on one shared H100.", "r²SCAN single point with a search for lower states in our DFT code (270 atoms): 13 s on one H100.", "HSE06 relaxation in our DFT code, 2 runs (270 to 540 atoms): 25 to 32 s each on one H200.", "HSE06 single point with a search for lower states in our DFT code (270 atoms): 598 s on 32 vCPUs (AMD EPYC).", "HSE06 relaxation in our DFT code, 4 runs (270 to 540 atoms): 19 to 36 s each on one H100.", "HSE06 single point with a search for lower states in our DFT code (270 atoms): 38 s on one H100.", "HISS single point with a search for lower states in our DFT code (270 atoms): 57 s on one H100.", "HISS single point with a search for lower states in our DFT code (270 atoms): 909 s on 32 vCPUs (Intel Xeon).", "TASK single point with a search for lower states in our DFT code (270 atoms): 13 s on one H100.", "TASK single point with a search for lower states in our DFT code (270 atoms): 136 s on 16 vCPUs (AMD EPYC)."]}